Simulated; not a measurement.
{"formula": "HfVInC", "space_group": "P6_3mc", "property": "magnetic ground state among collinear orders", "method": {"name": "r²SCAN", "program": "dft", "known_error": "On metals of V to Ni other than oxides and halides in our tests, it told rightly whether a magnet has a net moment or is an antiferromagnet in 82 of 96, made strong magnets' net moments 14% too large on average, and gave moments to 13 of 22 that have no magnetic order. Its competing phases and elements may have used any of our builds. Put on one zero, their energies agreed within 0.13 meV per atom in nine of ten, but about one magnetic run in fifty ended in another state."}, "notes": ["The moments are spins alone, and a site's is that within a sphere whose radius is about 0.4 of its atom's shortest bond.", "The values with spin–orbit coupling rest on a further run, with no atom moved and the spins started along c. All the others leave it out.", "Plain r²SCAN's moments in the antiferromagnetic metals that we tested were about right where the measured ones are large, but 1 to 2 μB too high where those are about 2 μB or less. Plain r²SCAN also gives moments, small or large, to many metals that have no magnetic order."], "caution": "Some of these results are doubtful; see the notes after them.", "values": {"magnetic_order": "antiferromagnetic", "kind_of_order_is_decided_in_this_method": false, "net_moment_μB_per_formula_unit": 0.0, "site_moments_μB": {"V": [0.69, -0.69], "C": [0.07, -0.07]}, "with_spin_orbit": {"sizes_of_spin_moments_μB": {"V": 0.7}}, "without_it_on_the_same_k_points": {"sizes_of_spin_moments_μB": {"V": 0.7}}, "list_of_orders": [{"order": "spins opposed in none of the V–V pairs at 3.19 Å and half at 7.29 Å", "energy_meV_per_magnetic_atom": -2.1}, {"order": "the ground state's order (spins opposed in none of the V–V pairs at 3.19 Å and all at 7.29 Å)", "energy_meV_per_magnetic_atom": -2.0}, {"order": "parallel spins", "energy_meV_per_magnetic_atom": 0}, {"order": "spins opposed in 1/3 of the V–V pairs at 3.19 Å and 1/6 at 7.29 Å", "energy_meV_per_magnetic_atom": 4.1}]}, "structure": {"cell": {"a": 3.184, "c": 14.132}, "sites": [["Hf", "2b", "1/3", "2/3", 0], ["V", "2b", "1/3", "2/3", 0.3406], ["In", "2b", "1/3", "2/3", 0.6791], ["C", "2a", 0, 0, 0.4099]], "relaxed_in": "r²SCAN", "starting_structure": "a calculated one from the Open Quantum Materials Database"}, "ground_state": {"method": "r²SCAN", "program": "dft", "energy_above_hull_meV_per_atom": 68}, "notes_on_the_results": {"notes": ["By their coarse meshes of k-points, the list's energies can be several meV off.", "The magnetic order is undecided, since the lowest states are too close to rank with confidence. One of them has a net moment of 0.7 μB per formula unit, and the values are for another. Spins are parallel out to 6.37 Å, and opposed in all of the V–V pairs at 7.30 Å and in all at 7.97 Å. The spins form alternating (001) layers, 7.1 Å apart.", "This is the lowest state found from ten collinear starts. The list's distances and energies, per V, are from rougher runs with fewer k-points, on the structure relaxed from parallel spins. With the two compared states relaxed and with the full k-points, this state lies 3.3 meV per V below parallel spins. The order that is lowest in the list has no final run to set against this one, so the pattern of the opposed spins is in doubt. The list leaves out further states, from +18.0 up."]}}